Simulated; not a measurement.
{"formula": "Ca2Cu4AgGa3", "space_group": "P-4m2", "property": "relaxed structure and formation energy", "method": {"name": "r²SCAN", "program": "dft", "known_error": "On alloys and other crystals with few anions or none in our tests, it missed measured formation enthalpies by 0.05 eV per atom and volumes by 1.5% on average. Its competing phases and elements may have used any of our builds. Put on one zero, their energies agreed within 0.13 meV per atom in nine of ten, but about one magnetic run in fifty ended in another state."}, "notes": ["A learned potential took the relaxation's first steps, and DFT finished it. No distortion of lower symmetry was looked for, except any that an order of spins or orbitals brings, so the crystal may be unstable against one.", "The hull is built from a list of measured and predicted phases of these elements, in the same method. Most of those were relaxed by a learned potential and then loosely by DFT, which in a few left the potential's cell as it was.", "In our tests the cohesive energies of 22 transition metals missed by 0.4 eV per atom on average, and a compound carries its elements' errors in proportion.", "The states at the Fermi level are averaged over about 0.1 eV.", "A label such as Cu1 counts that element's sites, in the structure's order.", "The formation energy is relative to fcc Ca, fcc Cu, fcc Ag and α-Ga.", "Our list of phases has no other structure of this formula, so none was compared."], "values": {"formation_energy_eV_per_atom": -0.262, "energy_above_hull_meV_per_atom": 58, "cohesive_energy_eV_per_atom": 3.37, "band_gap_eV": 0.0, "states_at_fermi_level_per_eV_per_atom": 0.43, "unenhanced_sommerfeld_coefficient_mJ_per_K2_per_mol_of_atoms": 1.02, "density_g_per_cm3": 6.06, "volume_Å3_per_atom": 17.84, "magnetic_order": "none", "dimensions_of_bonding": 3, "is_polar": false, "nearest_neighbours_Å": {"Cu–Ga": 2.4, "Cu–Ag": 2.55, "Ca–Cu": 3.17}, "neighbours": {"Ca": "8 Cu (4 at 3.17 and 4 at 3.25 Å), 6 Ga (4 at 3.21 and 2 at 3.35 Å) and 2 Ag at 3.35 Å", "Cu1 and Cu2": "4 Ga at 2.43 Å, 4 Cu at 2.96 Å and 4 Ca at 3.25 Å [distorted cuboctahedron]", "Cu3": "3 Ga (1 at 2.40 and 2 at 2.55 Å), 2 Ag at 2.55 Å and 4 Ca at 3.17 Å", "Ag": "4 Cu at 2.55 Å, 4 Ga at 2.96 Å and 4 Ca at 3.35 Å [distorted cuboctahedron]", "Ga1": "4 Cu at 2.55 Å, 4 Ag at 2.96 Å and 4 Ca at 3.35 Å [distorted cuboctahedron]", "Ga2": "5 Cu (1 at 2.40 and 4 at 2.43 Å) and 4 Ca at 3.21 Å"}, "shortest_distances_of_other_pairs_Å": {"Ga–Ga": 3.85}, "lowest_mixture_of_other_formulas": [{"formula": "Cu", "share_of_atoms": 0.4}, {"formula": "CaGa2", "space_group": "P6_3/mmc", "share_of_atoms": 0.3, "formation_energy_eV_per_atom": -0.601, "structure_is_from": "the Materials Project"}, {"formula": "CaAgGa", "space_group": "Imm2", "share_of_atoms": 0.3, "formation_energy_eV_per_atom": -0.464, "structure_is_by_analogy": true}], "energy_above_that_mixture_meV_per_atom": 58}, "structure": {"cell": {"a": 4.18, "c": 10.213}, "sites": [["Ca", "2g", 0, 0.5, 0.2435], ["Cu", "1a", 0, 0, 0], ["Cu", "1b", 0.5, 0.5, 0], ["Cu", "2g", 0, 0.5, 0.6436], ["Ag", "1c", 0.5, 0.5, 0.5], ["Ga", "1d", 0, 0, 0.5], ["Ga", "2g", 0, 0.5, 0.8789]], "relaxed_in": "r²SCAN", "before_relaxation": {"source": "a calculated one from the Alexandria database", "space_group": "P-4m2", "cell": {"a": 4.279, "c": 10.135}, "sites": [["Ca", "2g", 0, 0.5, 0.2431], ["Cu", "1a", 0, 0, 0], ["Cu", "1b", 0.5, 0.5, 0], ["Cu", "2g", 0, 0.5, 0.6432], ["Ag", "1c", 0.5, 0.5, 0.5], ["Ga", "1d", 0, 0, 0.5], ["Ga", "2g", 0, 0.5, 0.88]]}}, "notes_on_the_results": {"notes": ["No lower state came from starting with parallel spins."]}, "run_times": {"relaxation_and_ground_state": ["The learned potential PET-MAD, first guess at the structure, which DFT may not use (10 atoms): 11 s on 4 vCPUs (AMD EPYC).", "r²SCAN single point, 5 runs (10 atoms): from 11 s (196 k-points, light settings) to 24 s (486 k-points) on 4 vCPUs (AMD EPYC), summing to 88 s.", "r²SCAN relaxation, 2 runs (10 atoms): 15 s (256 k-points, 6 steps) and 18 s (486 k-points, 5 steps) on 16 vCPUs (AMD EPYC).", "r²SCAN single point with band energies (10 atoms, 256 k-points, bands at 126 k-points): 10 s on 16 vCPUs (AMD EPYC).", "Together these used 18 vCPU-minutes."]}}